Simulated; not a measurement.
{"formula": "BaLaInO4", "space_group": "P2_1/c", "property": "large polarons", "method": {"name": "r²SCAN, by Fröhlich's model and Feynman's solution of it, from the band masses, the Born charges and the vibrations at Γ", "program": "dft", "known_error": "In our tests on six simple semiconductors and halides, the electrons' coupling lay within 20% of the value that follows from measurements in five (listed by Devreese, arXiv:cond-mat/0004497) and was half of it in CuCl (whose measured phonon we took from memory), and holes, edges of d or f bands and compounds of Pb, Bi or Po weren't tested."}, "notes": ["Spin–orbit coupling is left out. Where an edge is made of the levels of In, other than s levels, it can change that carrier's mass severalfold, and the other values change with the mass.", "Masses are in electron masses, at the polar phonons' energy from each band edge, and α is the Fröhlich coupling. The model leaves out short-range forces, which can trap a carrier whatever its α.", "Here k is in the reciprocal vectors of the cell that is given.", "The remaining notes are on the crystal's structure and ground state.", "The gap in r²SCAN is typically 20 to 30% too narrow, by our tests."], "caution": "The crystal's structure or ground state is in some doubt; see the notes after the results.", "structure": {"cell": {"a": 9.178, "b": 6.134, "c": 8.33, "beta": 103.15}, "sites": [["Ba", "4e", 0.1443, 0.2494, 0.0277], ["La", "4e", 0.4506, 0.7482, 0.6094], ["In", "4e", 0.1657, 0.7463, 0.2931], ["O", "4e", 0.0116, 0.0122, 0.226], ["O", "4e", 0.1756, 0.6947, 0.0456], ["O", "4e", 0.3518, 0.0001, 0.8676], ["O", "4e", 0.3773, 0.5374, 0.8302]], "relaxed_in": "r²SCAN", "starting_structure": "a guess, made by putting other elements into another crystal's structure, and relaxing or resizing it with learned potentials"}, "values": {"electron_frohlich_coupling": 2.02, "electron_polaron_binding_meV": 110, "electron_polaron_mass_m_e": 0.61, "hole_frohlich_coupling": 4.11, "hole_polaron_binding_meV": 233, "hole_polaron_mass_m_e": null, "mean_longitudinal_polar_phonon_meV": 53}, "ground_state": {"method": "r²SCAN", "program": "dft", "energy_above_hull_meV_per_atom": 0, "magnetic_order": "none"}, "notes_on_the_results": {"notes": ["ε∞ is 4.21 and ε₀ is 22.3, and 1/ε∞ − 1/ε₀, as a mean over directions, is 0.192. The longitudinal polar modes that screen most lie between 32 and 78 meV.", "Electrons, at Γ: the conductivity mass is 0.41, and α uses ⟨√m⟩² = 0.41. Summed over the polar modes, α is 2.02, and with a mean phonon of 53 meV the length √(ħ/2mω) is 13.3 Å. The polaron is bound by 110 meV, and its mass is 0.61.", "Holes, at the zone-boundary point k = (0.5, 0, 0): the conductivity mass is 1.6, and α uses ⟨√m⟩² = 1.7. Summed over the polar modes, α is 4.11, and with a mean phonon of 53 meV the length √(ħ/2mω) is 6.5 Å. The polaron is bound by 233 meV, and its mass is 5.7. With the band's anisotropy, the coupling adds to the polaron's mass, to first order, as α = 5.35 would in a round band. By direction and band, the masses run from about 0.61 to 4.1 or more, so one mass stands for them only roughly. The band is no ellipsoid, and by a rough estimate its warping could change the polaron's mass by over a fifth. So the polaron's mass counts as no value.", "Each band within 0.12 eV of an edge is calculated out to 0.4 Å⁻¹ from it, and interpolated smoothly between the calculated directions. The conductivity mass is from the carriers' mean squared speed in those bands, by Boltzmann's weights. Their kT is set to two fifths of the phonons' energy, so that a parabolic band's current would be carried at that energy.", "For the coupling and the range of masses, a band is taken as a parabola in each direction, which understates α and the polaron's mass where it flattens further out. Where it doesn't reach the phonons' energy, the parabola is fitted where it comes nearest to that, and is rough. In the coupling, a split-off band counts by its Boltzmann factor at 300 K, or is left out if it's over 0.04 eV away and flat in some direction. A polaron's mass is the conductivity mass times the factor that Feynman's whole solution gives for the ellipsoid that best fits its band.", "The remaining notes are on the crystal's structure and ground state.", "Learned potentials relaxed some other structures of this formula and put them higher, and DFT didn't calculate them, so one may still be lower."]}, "run_times": {"this_property": ["r²SCAN DFPT Γ-point phonons, permittivity and Born charges with their ground state (28 atoms, 24 k-points, further k-points of its own for the field's response): 62 s on 16 vCPUs (AMD EPYC).", "r²SCAN single point with band energies, 4 runs (28 atoms, 24 k-points): from 6 s (bands at 9 k-points) to 21 s (bands at 105 k-points) on 16 vCPUs (AMD EPYC), summing to 55 s.", "r²SCAN single point with band energies (28 atoms, 24 k-points, bands at 5 k-points): 41 s on 4 vCPUs (Intel Xeon).", "r²SCAN single point with band energies (28 atoms, 24 k-points, bands at 169 k-points): 3.4 min on 4 vCPUs (Intel Xeon).", "Together these used 48 vCPU-minutes."]}}